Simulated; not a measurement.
{"formula": "SrTaO2N", "space_group": "Ama2", "property": "Bader charges", "method": {"name": "r²SCAN, with Bader's analysis of the density", "program": "our DFT code", "known_error": "In our tests on over 100 crystals, our DFT code's and VASP's mean charges of an element differed by 0.01 e in the median, and by about 0.3 e at most, in perchlorates, where our DFT code's match a calculation with all the electrons."}, "notes": ["A Bader charge is not an oxidation state: in a salt it's usually smaller, and in an alloy it also counts how the atoms share the space.", "Our own script averages the atoms' charges, and gives any maximum of the density on a bond between two like atoms of a non-metal or metalloid to those atoms.", "The values leave out spin–orbit coupling.", "The remaining notes are on the crystal's structure and ground state.", "The gap in r²SCAN is typically 20 to 30% too narrow, by our tests.", "With spin–orbit coupling a gap in r²SCAN is usually too narrow, so it needn't be nearer the real one than the gap without."], "values": {"mean_charges_e": {"Sr": 1.6, "Ta": 2.83, "O": -1.38, "N": -1.67}, "mean_basin_volumes_Å3": {"Sr": 15.9, "Ta": 9.3, "O": 13.0, "N": 14.3}}, "structure": {"cell": {"a": 8.034, "b": 8.161, "c": 7.97}, "sites": [["Sr", "4b", 0.25, 0.0016, 0], ["Sr", "4b", 0.25, 0.0029, 0.4896], ["Ta", "8c", 0.008, 0.2586, 0.247], ["O", "4a", 0, 0, 0.2614], ["O", "4b", 0.25, 0.2583, 0.7912], ["O", "8c", 0.0375, 0.2571, 0.5025], ["N", "4a", 0, 0, 0.747], ["N", "4b", 0.25, 0.2445, 0.2176]], "relaxed_in": "r²SCAN", "starting_structure": "a calculated one from the Materials Project"}, "ground_state": {"method": "r²SCAN", "program": "our DFT code", "energy_above_hull_meV_per_atom": 0, "magnetic_order": "none"}, "notes_on_the_results": {"notes": ["The remaining notes are on the crystal's structure and ground state.", "The crystal's relaxation began in space group Pm with 20 atoms in the primitive cell, and ended within 0.03 Å of the higher symmetry of space group Ama2."]}, "run_times": {"this_property": ["Our DFT code, r²SCAN single point with Bader charges (20 atoms, 150 k-points): 21 s on 16 vCPUs (Intel Xeon)."]}}